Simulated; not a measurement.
{"material": "monolayer GeS on Ru(10-11)", "family": "contacts to monolayer semiconductors", "design": {"channel": "GeS", "contact": "Ru", "face": "(10-11)"}, "system": "monolayer GeS on Ru(10-11)", "channel": "GeS", "contact": "Ru", "contact_structure": "hcp", "contact_face": "(10-11)", "method": "One unstrained sheet on a slab of the contact, relaxed in r²SCAN+rVV10 by our DFT code, with 0.1 eV of Gaussian smearing, from a structure that the learned potential PET-MAD had chosen and relaxed. The free sheet's HSE06 band edges, with spin–orbit shifts from r²SCAN in VASP, are placed by the electrostatic potential at the sheet's innermost atoms. The values are the cells' weighted mean.", "check_against_measurements": {"summary": "Against published spectra of 18 monolayers on clean conductors (such as those of Bruix et al.), hole barriers were 0.20 eV off (root mean square, and 0.64 at worst), and the change from one channel to another 0.13 eV off, while three monolayer transistors' electron barriers (Xing et al. and Liu et al.) were 0.16 to 0.63 eV under the calculated ones. The change from one contact to another is much less sure: in those spectra it was 0.23 eV off, no better than predicting no change (0.20), and in devices, mostly of thicker flakes that were calculated as one sheet, it was 0.34 eV off against 0.42, a gain that rests on one laboratory's series, with only 5 of 14 large calculated changes measured at half their size or more. One more measured contact gave no result, as its relaxation didn't settle. A later comparison, with one spectrum each of MoSSe, WSSe, PtTe₂, phosphorene, arsenene and PbI₂ (such as that of Sakano et al.), was worse: their hole barriers were 0.38 eV off (0.73 for phosphorene), and a change of channel 0.41 eV, against 0.73 for predicting none. Beyond those, only the dichalcogenides of Mo and W, PtSe₂, InSe and GaSe were compared. The other properties, the metallic compounds and most of the other contacts weren't.", "properties": {"electron barrier": {"bar": "missed, with an error of 0.23 eV in a change of contact in spectra, against 0.20 for predicting no change, though it met the bar in devices and, over all the spectra, for a change of channel", "least_change_taken_as_resolved": "0.45 eV"}, "hole barrier": {"bar": "missed, with an error of 0.23 eV in a change of contact in spectra, against 0.20 for predicting no change, though it met the bar in devices and, over all the spectra, for a change of channel", "least_change_taken_as_resolved": "0.45 eV"}}, "failed": {"a barrier's change between two contacts, against spectra": "an error in a change of 0.23 eV, against a bar of 0.40 and 0.20 for predicting no change, though it beat that against devices"}}, "limits": "This is an ideal, clean and static contact to an undoped sheet, unlike a metal that is evaporated straight onto one. The free sheet's edges are moved rigidly, which leaves out the contact's screening of the gap and the mixing of their states. Barriers read from transistors can be far lower. Only pure Fe, Co and Ni have spin, and no charge density wave is looked for, though a contact's free top layer can relax into one. The sheet can shift one thin slab's work function by up to about 0.3 eV.", "caution": "Some of these results are doubtful; see the notes after them.", "definitions": "The electron barrier is the sheet's conduction edge less the Fermi level, and the hole barrier the Fermi level less its valence edge. The spacing is between the two facing planes of atoms. The work of separation parts the two without letting either relax.", "free_sheet": {"structure": "puckered", "lattice_A": [3.532, 4.607], "ionisation_energy_eV": 5.555, "electron_affinity_eV": 3.155}, "values": {"electron_barrier_eV": 0.802, "hole_barrier_eV": 1.598, "work_function_of_slab_underside_eV": 5.032, "vacuum_level_change_on_adding_sheet_eV": -0.852, "rigid_work_of_separation_J_per_m2": 3.675, "spacing_between_outer_planes_A": 1.689}, "cells": [{"contact_thickness": "10 planes", "contact_strains": [0.0242, -0.0062], "area_A2": 146.46, "weight": 0.5, "values": {"electron_barrier_eV": 0.825, "hole_barrier_eV": 1.574, "work_function_of_slab_underside_eV": 5.026, "vacuum_level_change_on_adding_sheet_eV": -0.698, "rigid_work_of_separation_J_per_m2": 3.724, "spacing_between_outer_planes_A": 1.691}, "largest_force_eV_per_A": 0.014, "structure_from_learned_potential": {"cell_A": [[-7.065, 4.607, 0.0], [-10.597, -13.82, 0.0], [0.0, 0.0, 27.991]], "symbols": ["Ge", "Ge", "S", "S", "Ge", "Ge", "S", "S", "Ge", "Ge", "S", "S", "Ge", "Ge", "S", "S", "Ge", "Ge", "S", "S", "Ge", "Ge", "S", "S", "Ge", "Ge", "S", "S", "Ge", "Ge", "S", "S", "Ge", "Ge", "S", "S", "Ru", "Ru", "Ru", "Ru", "Ru", "Ru", "Ru", "Ru", "Ru", "Ru", "Ru", "Ru", "Ru", "Ru", "Ru", "Ru", "Ru", "Ru", "Ru", "Ru", "Ru", "Ru", "Ru", "Ru", "Ru", "Ru", "Ru", "Ru", "Ru", "Ru", "Ru", "Ru", "Ru", "Ru", "Ru", "Ru", "Ru", "Ru", "Ru", "Ru", "Ru", "Ru", "Ru", "Ru", "Ru", "Ru", "Ru", "Ru", "Ru", "Ru", "Ru", "Ru", "Ru", "Ru", "Ru", "Ru", "Ru", "Ru", "Ru", "Ru", "Ru", "Ru", "Ru", "Ru", "Ru", "Ru", "Ru", "Ru", "Ru", "Ru", "Ru", "Ru", "Ru", "Ru", "Ru", "Ru", "Ru", "Ru", "Ru", "Ru", "Ru", "Ru", "Ru", "Ru", "Ru", "Ru", "Ru", "Ru", "Ru", "Ru", "Ru", "Ru", "Ru", "Ru", "Ru", "Ru", "Ru", "Ru", "Ru", "Ru", "Ru", "Ru", "Ru", "Ru", "Ru", "Ru", "Ru", "Ru", "Ru", "Ru"], "positions_A": [[-26.448, -16.903, 17.201], [-24.326, -14.808, 19.62], [-26.082, -16.379, 19.444], [-24.316, -14.328, 17.272], [-22.648, -17.215, 17.238], [-21.155, -14.302, 19.649], [-22.502, -16.321, 19.442], [-21.092, -13.404, 17.364], [-23.51, -12.066, 17.192], [-21.218, -9.632, 19.682], [-23.059, -11.22, 19.364], [-21.241, -9.214, 17.245], [-19.005, -15.554, 16.76], [-17.481, -14.014, 19.634], [-19.226, -15.56, 19.101], [-17.554, -13.078, 17.24], [-19.448, -11.648, 17.343], [-17.495, -9.504, 20.249], [-19.432, -11.18, 19.614], [-17.533, -8.912, 17.838], [-19.311, -7.208, 17.603], [-16.811, -6.267, 20.936], [-18.665, -7.695, 20.99], [-17.045, -5.485, 18.737], [-15.183, -11.694, 17.243], [-13.452, -9.934, 19.371], [-15.345, -11.299, 19.427], [-14.048, -9.226, 16.938], [-16.632, -6.918, 16.988], [-13.765, -5.846, 19.9], [-14.917, -7.8, 20.268], [-13.743, -5.026, 17.382], [-11.599, -7.163, 16.811], [-9.982, -5.354, 19.607], [-11.706, -6.921, 19.129], [-9.88, -4.712, 17.142], [-7.317, -8.368, 15.419], [-11.486, -11.29, 15.346], [0.06, -0.002, 15.38], [-4.137, -2.915, 15.406], [-8.263, -5.788, 15.659], [-12.458, -8.832, 15.353], [-5.044, -0.409, 15.385], [-9.295, -3.381, 15.312], [-13.443, -6.226, 15.41], [-6.099, 2.108, 15.393], [-10.249, -0.813, 15.419], [-11.88, -2.829, 14.971], [-8.982, -10.374, 14.966], [-15.106, -8.261, 15.115], [-1.606, -1.997, 15.006], [-5.796, -4.974, 15.039], [-9.937, -7.901, 15.092], [-2.54, 0.48, 15.069], [-6.744, -2.427, 15.014], [-10.921, -5.373, 15.109], [-14.119, -10.829, 15.164], [-7.69, 0.078, 15.103], [-12.891, -4.637, 13.392], [-10.0, -12.176, 13.392], [-16.102, -10.082, 13.392], [-9.679, 0.807, 13.392], [-6.789, -6.731, 13.392], [-10.964, -9.663, 13.392], [-3.578, -1.287, 13.392], [-7.752, -4.219, 13.392], [-11.927, -7.15, 13.392], [-4.541, 1.226, 13.392], [-8.716, -1.706, 13.392], [-10.383, -3.735, 13.038], [-14.557, -6.667, 13.038], [-13.594, -9.179, 13.038], [-7.171, 1.709, 13.038], [-11.346, -1.222, 13.038], [-8.456, -8.761, 13.038], [-1.07, -0.385, 13.038], [-5.244, -3.316, 13.038], [-9.419, -6.248, 13.038], [-12.63, -11.692, 13.038], [-6.208, -0.804, 13.038], [-11.33, -5.506, 11.328], [-15.505, -8.437, 11.328], [-14.542, -10.95, 11.328], [-8.119, -0.061, 11.328], [-12.294, -2.993, 11.328], [-9.403, -10.531, 11.328], [-2.017, -2.155, 11.328], [-6.192, -5.087, 11.328], [-10.367, -8.018, 11.328], [-2.981, 0.357, 11.328], [-7.155, -2.574, 11.328], [-8.822, -4.603, 10.999], [-12.997, -7.535, 10.999], [-12.034, -10.048, 10.999], [-5.611, 0.841, 10.999], [-9.786, -2.091, 10.999], [-13.96, -5.022, 10.999], [-6.574, 3.354, 10.999], [-3.684, -4.185, 10.999], [-7.859, -7.116, 10.999], [-11.07, -12.56, 10.999], [-4.647, -1.672, 10.999], [-9.77, -6.374, 9.249], [-13.944, -9.306, 9.249], [-12.981, -11.818, 9.249], [-6.558, -0.93, 9.249], [-10.733, -3.861, 9.249], [-14.908, -6.793, 9.249], [-7.522, 1.583, 9.249], [-4.632, -5.955, 9.249], [-8.806, -8.887, 9.249], [-1.42, -0.511, 9.249], [-5.595, -3.442, 9.249], [-7.262, -5.472, 8.947], [-11.436, -8.403, 8.947], [-10.473, -10.916, 8.947], [-4.05, -0.027, 8.947], [-8.225, -2.959, 8.947], [-12.4, -5.89, 8.947], [-5.014, 2.485, 8.947], [-9.188, -0.446, 8.947], [-6.298, -7.984, 8.947], [-16.575, -8.822, 8.947], [-3.087, -2.54, 8.947], [-8.209, -7.242, 7.273], [-12.384, -10.174, 7.273], [-11.421, -12.687, 7.273], [-4.998, -1.798, 7.273], [-9.173, -4.73, 7.273], [-13.347, -7.661, 7.273], [-5.961, 0.715, 7.273], [-10.136, -2.217, 7.273], [-14.311, -5.148, 7.273], [-6.925, 3.228, 7.273], [-4.035, -4.311, 7.273], [-5.701, -6.34, 7.0], [-9.876, -9.272, 7.0], [-15.978, -7.178, 7.0], [-2.49, -0.896, 7.0], [-6.665, -3.827, 7.0], [-10.839, -6.759, 7.0], [-3.453, 1.617, 7.0], [-7.628, -1.314, 7.0], [-11.803, -4.246, 7.0], [-15.014, -9.69, 7.0], [-8.591, 1.198, 7.0]]}, "structure_after_dft": {"cell_A": [[-7.065, 4.607, 0.0], [-10.597, -13.82, 0.0], [0.0, 0.0, 27.991]], "symbols": ["Ge", "Ge", "S", "S", "Ge", "Ge", "S", "S", "Ge", "Ge", "S", "S", "Ge", "Ge", "S", "S", "Ge", "Ge", "S", "S", "Ge", "Ge", "S", "S", "Ge", "Ge", "S", "S", "Ge", "Ge", "S", "S", "Ge", "Ge", "S", "S", "Ru", "Ru", "Ru", "Ru", "Ru", "Ru", "Ru", "Ru", "Ru", "Ru", "Ru", "Ru", "Ru", "Ru", "Ru", "Ru", "Ru", "Ru", "Ru", "Ru", "Ru", "Ru", "Ru", "Ru", "Ru", "Ru", "Ru", "Ru", "Ru", "Ru", "Ru", "Ru", "Ru", "Ru", "Ru", "Ru", "Ru", "Ru", "Ru", "Ru", "Ru", "Ru", "Ru", "Ru", "Ru", "Ru", "Ru", "Ru", "Ru", "Ru", "Ru", "Ru", "Ru", "Ru", "Ru", "Ru", "Ru", "Ru", "Ru", "Ru", "Ru", "Ru", "Ru", "Ru", "Ru", "Ru", "Ru", "Ru", "Ru", "Ru", "Ru", "Ru", "Ru", "Ru", "Ru", "Ru", "Ru", "Ru", "Ru", "Ru", "Ru", "Ru", "Ru", "Ru", "Ru", "Ru", "Ru", "Ru", "Ru", "Ru", "Ru", "Ru", "Ru", "Ru", "Ru", "Ru", "Ru", "Ru", "Ru", "Ru", "Ru", "Ru", "Ru", "Ru", "Ru", "Ru", "Ru", "Ru", "Ru", "Ru"], "positions_A": [[-26.48, -16.956, 17.202], [-24.273, -14.72, 19.56], [-26.028, -16.297, 19.447], [-24.357, -14.26, 17.22], [-22.526, -17.226, 17.266], [-21.008, -14.283, 19.708], [-22.437, -16.219, 19.465], [-21.111, -13.441, 17.355], [-23.459, -12.008, 17.172], [-20.852, -9.758, 19.568], [-22.858, -11.196, 19.336], [-21.082, -9.181, 17.161], [-19.001, -15.548, 16.732], [-17.297, -14.014, 19.627], [-19.088, -15.535, 19.082], [-17.258, -13.271, 17.108], [-19.344, -11.893, 17.258], [-16.712, -9.422, 19.998], [-19.181, -11.381, 19.454], [-17.586, -8.956, 17.849], [-18.984, -5.752, 17.512], [-16.861, -5.949, 20.883], [-18.711, -7.394, 20.746], [-16.85, -5.308, 18.517], [-14.915, -11.676, 17.237], [-12.901, -10.22, 19.887], [-15.054, -11.275, 19.493], [-14.24, -9.088, 16.891], [-16.66, -7.198, 16.834], [-13.709, -5.708, 19.772], [-15.11, -7.554, 20.305], [-13.686, -5.003, 17.339], [-11.569, -7.13, 16.804], [-9.998, -5.352, 19.614], [-11.726, -6.947, 19.148], [-9.912, -4.706, 17.164], [-7.327, -8.361, 15.413], [-11.518, -11.309, 15.329], [0.039, -0.014, 15.352], [-4.131, -2.91, 15.383], [-8.254, -5.82, 15.591], [-12.475, -8.832, 15.465], [-5.048, -0.436, 15.495], [-9.303, -3.4, 15.318], [-13.432, -6.222, 15.41], [-6.067, 2.125, 15.468], [-10.248, -0.814, 15.419], [-11.906, -2.833, 14.979], [-8.996, -10.391, 14.981], [-15.122, -8.271, 15.019], [-1.616, -2.002, 15.005], [-5.792, -4.975, 15.027], [-9.951, -7.898, 15.054], [-2.553, 0.487, 15.038], [-6.769, -2.439, 14.998], [-10.928, -5.361, 15.095], [-14.144, -10.804, 15.1], [-7.691, 0.083, 15.065], [-12.891, -4.637, 13.397], [-10.0, -12.176, 13.397], [-16.102, -10.082, 13.397], [-9.679, 0.807, 13.397], [-6.789, -6.731, 13.397], [-10.964, -9.663, 13.397], [-3.578, -1.287, 13.397], [-7.752, -4.219, 13.397], [-11.927, -7.15, 13.397], [-4.541, 1.226, 13.397], [-8.716, -1.706, 13.397], [-10.383, -3.735, 13.03], [-14.557, -6.667, 13.03], [-13.594, -9.179, 13.03], [-7.171, 1.709, 13.03], [-11.346, -1.222, 13.03], [-8.456, -8.761, 13.03], [-1.07, -0.385, 13.03], [-5.244, -3.316, 13.03], [-9.419, -6.248, 13.03], [-12.63, -11.692, 13.03], [-6.208, -0.804, 13.03], [-11.33, -5.506, 11.339], [-15.505, -8.437, 11.339], [-14.542, -10.95, 11.339], [-8.119, -0.061, 11.339], [-12.294, -2.993, 11.339], [-9.403, -10.531, 11.339], [-2.017, -2.155, 11.339], [-6.192, -5.087, 11.339], [-10.367, -8.018, 11.339], [-2.981, 0.357, 11.339], [-7.155, -2.574, 11.339], [-8.822, -4.603, 11.008], [-12.997, -7.535, 11.008], [-12.034, -10.048, 11.008], [-5.611, 0.841, 11.008], [-9.786, -2.091, 11.008], [-13.96, -5.022, 11.008], [-6.574, 3.354, 11.008], [-3.684, -4.185, 11.008], [-7.859, -7.116, 11.008], [-11.07, -12.56, 11.008], [-4.647, -1.672, 11.008], [-9.77, -6.374, 9.273], [-13.944, -9.306, 9.273], [-12.981, -11.818, 9.273], [-6.558, -0.93, 9.273], [-10.733, -3.861, 9.273], [-14.908, -6.793, 9.273], [-7.522, 1.583, 9.273], [-4.632, -5.955, 9.273], [-8.806, -8.887, 9.273], [-1.42, -0.511, 9.273], [-5.595, -3.442, 9.273], [-7.262, -5.472, 8.953], [-11.436, -8.403, 8.953], [-10.473, -10.916, 8.953], [-4.05, -0.027, 8.953], [-8.225, -2.959, 8.953], [-12.4, -5.89, 8.953], [-5.014, 2.485, 8.953], [-9.188, -0.446, 8.953], [-6.298, -7.984, 8.953], [-16.575, -8.822, 8.953], [-3.087, -2.54, 8.953], [-8.209, -7.242, 7.31], [-12.384, -10.174, 7.31], [-11.421, -12.687, 7.31], [-4.998, -1.798, 7.31], [-9.173, -4.73, 7.31], [-13.347, -7.661, 7.31], [-5.961, 0.715, 7.31], [-10.136, -2.217, 7.31], [-14.311, -5.148, 7.31], [-6.925, 3.228, 7.31], [-4.035, -4.311, 7.31], [-5.701, -6.34, 7.033], [-9.876, -9.272, 7.033], [-15.978, -7.178, 7.033], [-2.49, -0.896, 7.033], [-6.665, -3.827, 7.033], [-10.839, -6.759, 7.033], [-3.453, 1.617, 7.033], [-7.628, -1.314, 7.033], [-11.803, -4.246, 7.033], [-15.014, -9.69, 7.033], [-8.591, 1.198, 7.033]]}}, {"contact_thickness": "12 planes", "contact_strains": [0.0242, -0.0062], "area_A2": 146.46, "weight": 0.5, "values": {"electron_barrier_eV": 0.778, "hole_barrier_eV": 1.621, "work_function_of_slab_underside_eV": 5.038, "vacuum_level_change_on_adding_sheet_eV": -1.006, "rigid_work_of_separation_J_per_m2": 3.626, "spacing_between_outer_planes_A": 1.688}, "largest_force_eV_per_A": 0.011, "structure_from_learned_potential": {"cell_A": [[-7.065, 4.607, 0.0], [-10.597, -13.82, 0.0], [0.0, 0.0, 29.559]], "symbols": ["Ge", "Ge", "S", "S", "Ge", "Ge", "S", "S", "Ge", "Ge", "S", "S", "Ge", "Ge", "S", "S", "Ge", "Ge", "S", "S", "Ge", "Ge", "S", "S", "Ge", "Ge", "S", "S", "Ge", "Ge", "S", "S", "Ge", "Ge", "S", "S", "Ru", "Ru", "Ru", "Ru", "Ru", "Ru", "Ru", "Ru", "Ru", "Ru", "Ru", "Ru", "Ru", "Ru", "Ru", "Ru", "Ru", "Ru", "Ru", "Ru", "Ru", "Ru", "Ru", "Ru", "Ru", "Ru", "Ru", "Ru", "Ru", "Ru", "Ru", "Ru", "Ru", "Ru", "Ru", "Ru", "Ru", "Ru", "Ru", "Ru", "Ru", "Ru", "Ru", "Ru", "Ru", "Ru", "Ru", "Ru", "Ru", "Ru", "Ru", "Ru", "Ru", "Ru", "Ru", "Ru", "Ru", "Ru", "Ru", "Ru", "Ru", "Ru", "Ru", "Ru", "Ru", "Ru", "Ru", "Ru", "Ru", "Ru", "Ru", "Ru", "Ru", "Ru", "Ru", "Ru", "Ru", "Ru", "Ru", "Ru", "Ru", "Ru", "Ru", "Ru", "Ru", "Ru", "Ru", "Ru", "Ru", "Ru", "Ru", "Ru", "Ru", "Ru", "Ru", "Ru", "Ru", "Ru", "Ru", "Ru", "Ru", "Ru", "Ru", "Ru", "Ru", "Ru", "Ru", "Ru", "Ru", "Ru", "Ru", "Ru", "Ru", "Ru", "Ru", "Ru", "Ru", "Ru", "Ru", "Ru", "Ru", "Ru", "Ru", "Ru", "Ru", "Ru", "Ru", "Ru", "Ru", "Ru", "Ru", "Ru"], "positions_A": [[-14.466, -9.578, 19.115], [-12.536, -7.734, 21.616], [-14.034, -9.609, 21.481], [-12.446, -7.189, 19.294], [-10.643, -9.64, 18.854], [-8.954, -7.636, 21.56], [-10.704, -9.198, 21.178], [-8.858, -7.259, 19.094], [-10.874, -4.528, 19.147], [-9.29, -2.768, 21.805], [-10.782, -4.609, 21.492], [-9.43, -1.888, 19.49], [-7.813, -10.379, 19.314], [-5.704, -7.744, 21.668], [-7.345, -9.396, 21.572], [-5.68, -7.701, 19.248], [-7.393, -4.266, 18.852], [-5.773, -2.496, 21.7], [-7.448, -4.149, 21.194], [-5.822, -1.743, 19.269], [-7.685, -0.274, 19.358], [-5.617, 1.785, 21.989], [-7.579, 0.342, 21.614], [-5.582, 2.503, 19.737], [-4.51, -4.497, 19.157], [-2.264, -2.592, 21.787], [-4.124, -4.189, 21.404], [-2.073, -1.83, 19.519], [-3.437, 0.129, 19.304], [-1.845, 1.681, 22.102], [-3.803, 0.186, 21.685], [-1.833, 1.805, 19.691], [-0.09, -0.212, 19.751], [1.925, 1.03, 22.559], [-0.188, -0.234, 22.138], [1.483, 1.846, 20.471], [-7.323, -8.35, 17.706], [-11.554, -11.399, 17.47], [0.05, 0.003, 17.319], [-4.096, -2.884, 17.392], [-8.319, -5.886, 17.353], [-12.51, -8.754, 17.572], [-5.052, -0.373, 17.473], [-9.285, -3.314, 17.66], [-13.454, -6.265, 17.404], [-6.025, 2.128, 17.414], [-10.197, -0.824, 17.424], [-11.91, -2.851, 17.061], [-8.992, -10.41, 17.116], [-15.137, -8.322, 17.103], [-1.596, -2.021, 17.121], [-5.767, -4.962, 17.106], [-9.952, -7.894, 17.129], [-2.574, 0.478, 16.985], [-6.736, -2.404, 17.162], [-10.95, -5.392, 16.982], [-14.124, -10.838, 17.037], [-7.686, 0.113, 17.032], [-12.891, -4.637, 15.429], [-10.0, -12.176, 15.429], [-16.102, -10.082, 15.429], [-9.679, 0.807, 15.429], [-6.789, -6.731, 15.429], [-10.964, -9.663, 15.429], [-3.578, -1.287, 15.429], [-7.752, -4.219, 15.429], [-11.927, -7.15, 15.429], [-4.541, 1.226, 15.429], [-8.716, -1.706, 15.429], [-10.383, -3.735, 15.087], [-14.557, -6.667, 15.087], [-13.594, -9.179, 15.087], [-7.171, 1.709, 15.087], [-11.346, -1.222, 15.087], [-8.456, -8.761, 15.087], [-1.07, -0.385, 15.087], [-5.244, -3.316, 15.087], [-9.419, -6.248, 15.087], [-12.63, -11.692, 15.087], [-6.208, -0.804, 15.087], [-11.33, -5.506, 13.365], [-15.505, -8.437, 13.365], [-14.542, -10.95, 13.365], [-8.119, -0.061, 13.365], [-12.294, -2.993, 13.365], [-9.403, -10.531, 13.365], [-2.017, -2.155, 13.365], [-6.192, -5.087, 13.365], [-10.367, -8.018, 13.365], [-2.981, 0.357, 13.365], [-7.155, -2.574, 13.365], [-8.822, -4.603, 13.027], [-12.997, -7.535, 13.027], [-12.034, -10.048, 13.027], [-5.611, 0.841, 13.027], [-9.786, -2.091, 13.027], [-13.96, -5.022, 13.027], [-6.574, 3.354, 13.027], [-3.684, -4.185, 13.027], [-7.859, -7.116, 13.027], [-11.07, -12.56, 13.027], [-4.647, -1.672, 13.027], [-9.77, -6.374, 11.335], [-13.944, -9.306, 11.335], [-12.981, -11.818, 11.335], [-6.558, -0.93, 11.335], [-10.733, -3.861, 11.335], [-14.908, -6.793, 11.335], [-7.522, 1.583, 11.335], [-4.632, -5.955, 11.335], [-8.806, -8.887, 11.335], [-1.42, -0.511, 11.335], [-5.595, -3.442, 11.335], [-7.262, -5.472, 10.999], [-11.436, -8.403, 10.999], [-10.473, -10.916, 10.999], [-4.05, -0.027, 10.999], [-8.225, -2.959, 10.999], [-12.4, -5.89, 10.999], [-5.014, 2.485, 10.999], [-9.188, -0.446, 10.999], [-6.298, -7.984, 10.999], [-16.575, -8.822, 10.999], [-3.087, -2.54, 10.999], [-8.209, -7.242, 9.246], [-12.384, -10.174, 9.246], [-11.421, -12.687, 9.246], [-4.998, -1.798, 9.246], [-9.173, -4.73, 9.246], [-13.347, -7.661, 9.246], [-5.961, 0.715, 9.246], [-10.136, -2.217, 9.246], [-14.311, -5.148, 9.246], [-6.925, 3.228, 9.246], [-4.035, -4.311, 9.246], [-5.701, -6.34, 8.947], [-9.876, -9.272, 8.947], [-15.978, -7.178, 8.947], [-2.49, -0.896, 8.947], [-6.665, -3.827, 8.947], [-10.839, -6.759, 8.947], [-3.453, 1.617, 8.947], [-7.628, -1.314, 8.947], [-11.803, -4.246, 8.947], [-15.014, -9.69, 8.947], [-8.591, 1.198, 8.947], [-6.649, -8.111, 7.274], [-10.824, -11.042, 7.274], [-16.925, -8.948, 7.274], [-3.437, -2.666, 7.274], [-7.612, -5.598, 7.274], [-11.787, -8.529, 7.274], [-4.401, -0.154, 7.274], [-8.576, -3.085, 7.274], [-12.75, -6.017, 7.274], [-5.364, 2.359, 7.274], [-9.539, -0.572, 7.274], [-11.206, -2.602, 7.0], [-8.316, -10.14, 7.0], [-14.417, -8.046, 7.0], [-7.994, 2.843, 7.0], [-5.104, -4.696, 7.0], [-9.279, -7.627, 7.0], [-1.893, 0.749, 7.0], [-6.068, -2.183, 7.0], [-10.242, -5.114, 7.0], [-13.454, -10.559, 7.0], [-7.031, 0.33, 7.0]]}, "structure_after_dft": {"cell_A": [[-7.065, 4.607, 0.0], [-10.597, -13.82, 0.0], [0.0, 0.0, 29.559]], "symbols": ["Ge", "Ge", "S", "S", "Ge", "Ge", "S", "S", "Ge", "Ge", "S", "S", "Ge", "Ge", "S", "S", "Ge", "Ge", "S", "S", "Ge", "Ge", "S", "S", "Ge", "Ge", "S", "S", "Ge", "Ge", "S", "S", "Ge", "Ge", "S", "S", "Ru", "Ru", "Ru", "Ru", "Ru", "Ru", "Ru", "Ru", "Ru", "Ru", "Ru", "Ru", "Ru", "Ru", "Ru", "Ru", "Ru", "Ru", "Ru", "Ru", "Ru", "Ru", "Ru", "Ru", "Ru", "Ru", "Ru", "Ru", "Ru", "Ru", "Ru", "Ru", "Ru", "Ru", "Ru", "Ru", "Ru", "Ru", "Ru", "Ru", "Ru", "Ru", "Ru", "Ru", "Ru", "Ru", "Ru", "Ru", "Ru", "Ru", "Ru", "Ru", "Ru", "Ru", "Ru", "Ru", "Ru", "Ru", "Ru", "Ru", "Ru", "Ru", "Ru", "Ru", "Ru", "Ru", "Ru", "Ru", "Ru", "Ru", "Ru", "Ru", "Ru", "Ru", "Ru", "Ru", "Ru", "Ru", "Ru", "Ru", "Ru", "Ru", "Ru", "Ru", "Ru", "Ru", "Ru", "Ru", "Ru", "Ru", "Ru", "Ru", "Ru", "Ru", "Ru", "Ru", "Ru", "Ru", "Ru", "Ru", "Ru", "Ru", "Ru", "Ru", "Ru", "Ru", "Ru", "Ru", "Ru", "Ru", "Ru", "Ru", "Ru", "Ru", "Ru", "Ru", "Ru", "Ru", "Ru", "Ru", "Ru", "Ru", "Ru", "Ru", "Ru", "Ru", "Ru", "Ru", "Ru", "Ru", "Ru", "Ru"], "positions_A": [[-14.509, -9.602, 19.095], [-12.648, -7.62, 21.579], [-14.068, -9.561, 21.464], [-12.414, -7.155, 19.253], [-10.674, -9.628, 18.844], [-9.051, -7.525, 21.535], [-10.799, -9.068, 21.229], [-8.881, -7.253, 19.026], [-10.918, -4.449, 19.105], [-9.268, -2.686, 21.819], [-10.817, -4.442, 21.509], [-9.387, -1.865, 19.454], [-7.834, -10.317, 19.27], [-5.703, -7.579, 21.659], [-7.375, -9.209, 21.574], [-5.717, -7.669, 19.2], [-7.389, -4.248, 18.826], [-5.727, -2.54, 21.708], [-7.468, -4.124, 21.176], [-5.733, -1.806, 19.193], [-7.602, -0.355, 19.298], [-5.504, 1.784, 21.861], [-7.472, 0.334, 21.511], [-5.527, 2.514, 19.612], [-4.565, -4.655, 19.18], [-2.198, -2.639, 21.628], [-4.088, -4.232, 21.426], [-2.428, -2.078, 19.238], [-3.294, 0.139, 19.249], [-1.873, 1.439, 22.3], [-3.772, 0.055, 21.7], [-1.827, 1.902, 19.869], [0.19, 0.653, 19.598], [1.821, 0.769, 22.681], [-0.215, -0.33, 21.911], [1.457, 2.176, 20.83], [-7.349, -8.359, 17.659], [-11.577, -11.41, 17.481], [0.04, -0.019, 17.31], [-4.04, -2.869, 17.616], [-8.304, -5.882, 17.344], [-12.505, -8.742, 17.542], [-5.054, -0.35, 17.471], [-9.256, -3.295, 17.627], [-13.464, -6.25, 17.395], [-6.033, 2.126, 17.381], [-10.215, -0.813, 17.399], [-11.907, -2.849, 17.038], [-9.032, -10.418, 17.115], [-15.147, -8.328, 17.091], [-1.584, -2.018, 17.075], [-5.776, -4.958, 17.07], [-9.98, -7.881, 17.086], [-2.586, 0.47, 16.951], [-6.718, -2.398, 17.12], [-10.976, -5.386, 16.966], [-14.124, -10.83, 17.015], [-7.718, 0.099, 16.998], [-12.891, -4.637, 15.419], [-10.0, -12.176, 15.419], [-16.102, -10.082, 15.419], [-9.679, 0.807, 15.419], [-6.789, -6.731, 15.419], [-10.964, -9.663, 15.419], [-3.578, -1.287, 15.419], [-7.752, -4.219, 15.419], [-11.927, -7.15, 15.419], [-4.541, 1.226, 15.419], [-8.716, -1.706, 15.419], [-10.383, -3.735, 15.074], [-14.557, -6.667, 15.074], [-13.594, -9.179, 15.074], [-7.171, 1.709, 15.074], [-11.346, -1.222, 15.074], [-8.456, -8.761, 15.074], [-1.07, -0.385, 15.074], [-5.244, -3.316, 15.074], [-9.419, -6.248, 15.074], [-12.63, -11.692, 15.074], [-6.208, -0.804, 15.074], [-11.33, -5.506, 13.365], [-15.505, -8.437, 13.365], [-14.542, -10.95, 13.365], [-8.119, -0.061, 13.365], [-12.294, -2.993, 13.365], [-9.403, -10.531, 13.365], [-2.017, -2.155, 13.365], [-6.192, -5.087, 13.365], [-10.367, -8.018, 13.365], [-2.981, 0.357, 13.365], [-7.155, -2.574, 13.365], [-8.822, -4.603, 13.025], [-12.997, -7.535, 13.025], [-12.034, -10.048, 13.025], [-5.611, 0.841, 13.025], [-9.786, -2.091, 13.025], [-13.96, -5.022, 13.025], [-6.574, 3.354, 13.025], [-3.684, -4.185, 13.025], [-7.859, -7.116, 13.025], [-11.07, -12.56, 13.025], [-4.647, -1.672, 13.025], [-9.77, -6.374, 11.343], [-13.944, -9.306, 11.343], [-12.981, -11.818, 11.343], [-6.558, -0.93, 11.343], [-10.733, -3.861, 11.343], [-14.908, -6.793, 11.343], [-7.522, 1.583, 11.343], [-4.632, -5.955, 11.343], [-8.806, -8.887, 11.343], [-1.42, -0.511, 11.343], [-5.595, -3.442, 11.343], [-7.262, -5.472, 11.007], [-11.436, -8.403, 11.007], [-10.473, -10.916, 11.007], [-4.05, -0.027, 11.007], [-8.225, -2.959, 11.007], [-12.4, -5.89, 11.007], [-5.014, 2.485, 11.007], [-9.188, -0.446, 11.007], [-6.298, -7.984, 11.007], [-16.575, -8.822, 11.007], [-3.087, -2.54, 11.007], [-8.209, -7.242, 9.266], [-12.384, -10.174, 9.266], [-11.421, -12.687, 9.266], [-4.998, -1.798, 9.266], [-9.173, -4.73, 9.266], [-13.347, -7.661, 9.266], [-5.961, 0.715, 9.266], [-10.136, -2.217, 9.266], [-14.311, -5.148, 9.266], [-6.925, 3.228, 9.266], [-4.035, -4.311, 9.266], [-5.701, -6.34, 8.949], [-9.876, -9.272, 8.949], [-15.978, -7.178, 8.949], [-2.49, -0.896, 8.949], [-6.665, -3.827, 8.949], [-10.839, -6.759, 8.949], [-3.453, 1.617, 8.949], [-7.628, -1.314, 8.949], [-11.803, -4.246, 8.949], [-15.014, -9.69, 8.949], [-8.591, 1.198, 8.949], [-6.649, -8.111, 7.304], [-10.824, -11.042, 7.304], [-16.925, -8.948, 7.304], [-3.437, -2.666, 7.304], [-7.612, -5.598, 7.304], [-11.787, -8.529, 7.304], [-4.401, -0.154, 7.304], [-8.576, -3.085, 7.304], [-12.75, -6.017, 7.304], [-5.364, 2.359, 7.304], [-9.539, -0.572, 7.304], [-11.206, -2.602, 7.029], [-8.316, -10.14, 7.029], [-14.417, -8.046, 7.029], [-7.994, 2.843, 7.029], [-5.104, -4.696, 7.029], [-9.279, -7.627, 7.029], [-1.893, 0.749, 7.029], [-6.068, -2.183, 7.029], [-10.242, -5.114, 7.029], [-13.454, -10.559, 7.029], [-7.031, 0.33, 7.029]]}}], "notes_on_the_results": {"notes": ["in the first cell, the atoms of the sheet's lowest plane lie from 1.31 to 2.09 Å over the contact's top plane, and the barriers are means over places that differ by up to 1.30 eV", "in the second cell, the atoms of the sheet's lowest plane lie from 1.35 to 2.12 Å over the contact's top plane, and the barriers are means over places that differ by up to 0.74 eV", "a bond in the sheet has changed by over 10%, so the barriers only say where the free sheet's edges would lie"]}, "run_times": ["starting structure from the learned potential PET-MAD, 2 runs (146 to 168 atoms): 245 to 246 s each on 16 vCPUs (AMD EPYC).", "r²SCAN+rVV10 relaxation in our DFT code, 4 runs (146 to 168 atoms): 1,114 to 5,719 s each on 60 vCPUs (AMD EPYC, Intel Xeon).", "r²SCAN+rVV10 single point in our DFT code, 2 runs (146 to 168 atoms): 267 to 316 s each on 60 vCPUs (AMD EPYC).", "r²SCAN+rVV10 single points on the whole and its two parts in our DFT code, 2 runs (146 to 168 atoms): 238 to 337 s each on 60 vCPUs (AMD EPYC)."]}